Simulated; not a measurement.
{"formula": "La2Ni3InGe4", "space_group": "P-4m2", "property": "optical response and colour of a metal", "method": {"name": "r²SCAN", "program": "dft", "known_error": "In our tests on 21 metals, its reflectance near 633 nm missed the measured one by 4 percentage points in the median, but by 19 to 28 in copper, TiN and AuAl₂, and in an earlier test by 38 in VN."}, "notes": ["The spectrum is that of independent particles, without local fields or spin–orbit coupling. The free electrons' damping isn't calculated, but taken as 0.1 eV. The transitions between bands are smeared by 0.1 eV, and their lifetimes, which would smooth peaks and dips, are left out.", "A reflectance is a flat surface's at normal incidence, and the colour is that of its mirror reflection in daylight. They and ε are means over polarisations. The film is free-standing and has that mean ε, and the sunlight is AM1.5G. The sphere is far smaller than the wavelength, and a value for a range is a mean over photon energy.", "r²SCAN misplaces the f levels of La, so the transitions from or to them are unreliable.", "The lowest plasmon is taken as the first energy at which ε₁ rises through zero with an ε₂ under 2, or under 5 if that zero is sharp. The strongest peak of energy loss can lie far higher. Over 8 eV ε₁ often grazes zero, so the plasmon can be many eV wide, and another zero could have counted. Its energy hasn't been tested against measurement."], "structure": {"cell": {"a": 4.235, "c": 10.284}, "sites": [["La", "2g", 0, 0.5, 0.2674], ["Ni", "1a", 0, 0, 0], ["Ni", "2g", 0, 0.5, 0.6121], ["In", "1b", 0.5, 0.5, 0], ["Ge", "1c", 0.5, 0.5, 0.5], ["Ge", "1d", 0, 0, 0.5], ["Ge", "2g", 0, 0.5, 0.8432]], "relaxed_in": "r²SCAN", "starting_structure": "a calculated one from the Alexandria database"}, "values": {"unscreened_plasma_energy_of_free_electrons_eV": 3.97, "least_unscreened_plasma_energy_over_polarisations_eV": 2.37, "polarisation_of_plasmon_and_onset": "across c", "lowest_plasmon_eV": 14.79, "interband_onset_eV": null, "reflectance_percent": {"450 nm": 46, "550 nm": 49, "633 nm": 47, "650 nm": 47}, "permittivity_at_633_nm": {"ε1": 5.0, "ε2": 17}, "interband_ε2": {"0.5 eV": 46, "0.75 eV": 26, "1 eV": 21, "1.25 eV": 20, "1.5 eV": 18, "2 eV": 17, "3 eV": 14, "5 eV": 11}, "colour_CIELAB": {"L*": 75, "a*": -1, "b*": 2, "C*": 2}, "sunlight_absorbed_by_an_opaque_piece_percent": 47, "daylight_through_a_10_nm_film_percent": 26, "width_of_hyperbolic_range_eV": 0.0, "absorption_of_a_small_sphere_in_water_um2_per_um3": {"400 to 700 nm": 15, "700 to 1350 nm": 6.9}, "mean_interband_ε2_from_800_to_2500_nm": 24}, "ground_state": {"method": "r²SCAN", "program": "dft", "energy_above_hull_meV_per_atom": 40, "magnetic_order": "none"}, "notes_on_the_results": {"notes": ["The free electrons' plasma energy is 3.97 eV (4.6 across c and 2.4 along c). The plasmon is given for light polarised across c, where the crystal conducts best. That polarisation's ε₁ first rises through zero at 1.36 eV, but with an ε₂ of 18 that is too damped to count as a plasmon. The lowest zero that is sharp, or has little loss, is the plasmon at 14.79 eV.", "Up to 8 eV, the mean ε₂ of the transitions between bands has a local peak of 14 at 4.5 eV. For light polarised across c, the ε₂ of the transitions between bands is already over 1 at 0.3 eV, the lowest energy that is looked at, so no onset is given. A clear window, in which it stays under 1 just above the plasmon, is looked for only where the plasmon lies under 5 eV.", "The absorption of a small sphere of it in water has no strong, clear peak between 0.5 and 5 eV, but rises to 47 μm² per μm³ by 5 eV. The sphere's plasmon needs ε₁ near −3.5 and a small ε₂.", "From 0.79 eV to 1.35 eV, ε₁ is negative for one polarisation and positive for another, and that is the widest of several such stretches. But to count as hyperbolic it has to be larger in size than ε₂ in both, and no such range is 0.05 eV wide. Within that stretch it comes nearest at 1.04 eV, where ε is −6.6 + 19i across c and 5.6 + 30i along c."]}, "run_times": {"this_property": ["r²SCAN single point with independent-particle optics (10 atoms, 300 k-points, 75-point k-mesh for the optics, 168 bands, k·p interpolation between the k-points): 1.7 min on 4 vCPUs (AMD EPYC)."]}}